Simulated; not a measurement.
{"material": "amorphous Ga₁₂Se₇₄Te₁₄", "nominal_atomic_percent": {"Ga": 12.0, "Se": 74.0, "Te": 14.0}, "how_its_cells_were_made": "A learned potential (a NEP) cooled 6 melts of about 100 atoms (starting temperature 1200 K) at 0.7 K/ps, under 0.3 GPa, and another, PET-MAD, annealed them. VASP, in r²SCAN+rVV10 without spin, then relaxed each glass's atoms and volume at 0 K. The melts were cooled under a load, which was chosen to bring six trial glasses near their measured densities. So fast a quench leaves more disorder than a real glass has, and the composition may really crystallise or unmix.", "cell": "Number 5 of 6. One cell's values scatter about the glass's.", "atoms_in_the_cell": {"Ga": 12, "Se": 74, "Te": 14}, "structure": {"method": "A learned potential's quench, last relaxed in r²SCAN+rVV10 by our DFT code.", "cubic_cell_side_angstrom": 14.468, "positions_angstrom": {"Ga": [[1.12, 7.19, 6.63], [10.98, 10.71, 10.84], [12.55, 3.7, 11.33], [12.67, 4.95, 7.59], [11.19, 0.27, 11.05], [13.45, 9.02, 7.89], [2.53, 13.93, 8.14], [4.51, 6.27, 8.04], [11.77, 6.94, 10.84], [13.56, 12.93, 9.92], [14.17, 1.86, 8.63], [13.26, 12.85, 13.56]], "Se": [[9.87, 3.09, 4.88], [8.82, 13.21, 6.2], [12.93, 11.05, 6.75], [0.87, 12.63, 0.24], [4.41, 10.63, 8.62], [9.09, 9.73, 11.89], [4.02, 4.86, 11.02], [4.96, 11.81, 0.52], [9.71, 5.76, 11.06], [12.75, 10.68, 12.51], [6.63, 1.3, 0.06], [10.24, 4.61, 7.63], [4.85, 8.77, 3.05], [3.19, 1.65, 8.74], [1.57, 9.31, 13.33], [12.87, 7.2, 12.93], [5.43, 8.1, 6.72], [5.56, 12.39, 7.59], [10.57, 4.18, 12.58], [2.16, 8.43, 0.99], [5.26, 8.41, 14.14], [13.15, 7.02, 6.38], [3.96, 7.09, 10.25], [9.85, 7.64, 0.1], [1.45, 2.18, 10.25], [14.46, 10.92, 10.86], [10.38, 6.65, 3.57], [3.81, 9.11, 5.31], [6.42, 10.5, 13.8], [1.36, 13.51, 4.25], [2.52, 3.95, 5.5], [10.88, 14.36, 5.93], [3.69, 3.42, 14.04], [3.22, 13.76, 2.72], [1.08, 11.22, 4.11], [1.92, 7.58, 4.4], [7.85, 7.37, 8.4], [13.46, 5.43, 9.85], [7.36, 0.56, 6.64], [11.09, 12.77, 9.54], [7.36, 10.29, 10.36], [13.05, 2.13, 14.45], [6.25, 4.39, 10.56], [6.12, 3.4, 4.95], [8.21, 9.79, 8.27], [0.04, 13.94, 7.92], [2.32, 5.23, 7.53], [6.16, 4.49, 8.17], [11.5, 13.39, 0.64], [11.79, 9.69, 3.38], [2.18, 14.05, 13.3], [14.34, 6.36, 3.3], [6.63, 6.95, 12.94], [4.34, 4.78, 4.3], [1.3, 8.89, 8.26], [3.41, 1.59, 2.82], [13.49, 0.01, 11.83], [2.06, 2.21, 1.0], [9.93, 11.79, 14.37], [3.75, 13.12, 6.24], [2.72, 11.94, 9.74], [1.0, 4.49, 2.08], [9.41, 6.63, 6.78], [6.89, 7.86, 3.54], [11.17, 6.21, 1.4], [9.47, 1.01, 12.47], [11.28, 14.25, 3.66], [11.87, 2.1, 9.55], [11.5, 8.82, 9.34], [5.61, 3.39, 0.78], [7.93, 9.66, 4.67], [8.05, 6.05, 0.07], [13.88, 3.13, 6.63], [14.33, 3.4, 12.93]], "Te": [[6.31, 12.18, 2.8], [8.05, 1.41, 8.94], [8.76, 10.93, 2.38], [8.36, 4.89, 3.91], [14.12, 8.06, 1.44], [3.81, 12.6, 12.09], [7.65, 0.3, 2.12], [7.93, 13.44, 12.27], [0.8, 7.34, 11.97], [13.27, 11.67, 2.76], [6.13, 0.31, 10.57], [10.77, 10.24, 5.73], [10.22, 2.0, 2.55], [13.12, 3.35, 2.28]]}}, "density": {"method": "The volume that VASP's r²SCAN+rVV10 gave after the learned potential's quench.", "known_error": "It was about 4% under the measured density in 32 chalcogenide glasses and films.", "g_per_cm3": 4.64}, "thermal_conductivity": {"method": "Calculated by the harmonic theory of Allen and Feldman, in r²SCAN+rVV10 without spin, by our plane-wave PAW DFT code. That relaxed the cell's atoms again at its volume, to 0.003 eV/Å, and found its force constants by perturbation theory, at 420 eV and Γ. They were interpolated to 4×4×4 wavevectors. The long-ranged forces of the Born charges are left out in this cell, where the filled and empty levels at that k-point, which may be a defect's, lie within 0.5 eV, and the levels there are smeared by 0.05 eV. A mode's diffusivity sums its couplings to the others by the heat flux, and we gave that sum's delta function a Gaussian's standard deviation of 0.34 meV, which is four spacings of the lower half of the modes. The modes have Bose–Einstein statistics, and the structure is frozen at every temperature. Anharmonicity, the long free paths of sound waves, any electrons' heat and a film's interfaces are left out.", "known_error": "It usually reads low, and it failed its check on changes. For about 35 chalcogenide glasses and films at room temperature, it gave a median of about 0.75 of the measured value, and 0.6 to 1.15 for eight in ten. Most bulk selenides read about 0.7, as did Ge₂Sb₂Te₅, the best-measured film, while one laboratory's films and two Te-rich glasses mostly read high. It followed the changes among bulk Ge–Ga–Se glasses, but among like tellurides it did worse than assuming none. Other temperatures are unchecked, and many such glasses soften or crystallise below 600 K.", "at_300_k_w_per_m_k": 0.14, "along_x_y_and_z_at_300_k_w_per_m_k": [0.155, 0.137, 0.128], "by_temperature_w_per_m_k": {"100 K": 0.13, "150 K": 0.136, "200 K": 0.138, "250 K": 0.139, "300 K": 0.14, "400 K": 0.141, "500 K": 0.141, "600 K": 0.141}}, "run_times": ["r²SCAN+rVV10 relaxation, perturbation theory and Allen–Feldman sums in our DFT code (100 atoms): 3,935 s on 16 vCPUs (AMD EPYC)."]}